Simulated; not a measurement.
{"formula": "Eu6NpO12", "space_group": "R-3", "property": "Mössbauer parameters", "of": {"nucleus": "151Eu"}, "method": {"name": "r²SCAN", "program": "dft", "known_error": "In our tests its isomer shifts missed 26 measured ones by 1.3 mm/s on average, of a range of 14."}, "notes": ["The parameters are for atoms at rest. Velocities are for the γ ray of 21.54 keV. The coupling is eQVzz, for the ground level's tabulated quadrupole moment Q of +903 mb (Stone, IAEA, INDC(NDS)-0833, 2021).", "The isomer shift is against EuF₃, from the density at the nucleus by a straight line that is fitted to the measured shifts of 26 sites. It spreads the shifts of Eu(II) about half as widely again as they are measured. For Eu(III) it has held only in oxides and a fluoride. Beside Cl and Br, r²SCAN left that ion partly divalent, and its shift 4 mm/s too low. We haven't compared this nucleus's calculated couplings with measured ones.", "Spin–orbit coupling is left out, which can move the gradients at and beside Eu and Np. In our tests it moved some heavy elements' by next to nothing, and Bi's in Bi₂Se₃ by over half.", "The gradients are those of the magnetic state, whose order, uneven filling of the orbitals or slight distortion can give a site a gradient or an asymmetry that the structure's symmetry forbids.", "The line was fitted to shifts from −13.6 to +0.8 mm/s, so one outside that range may be further off.", "The remaining notes are on the crystal's structure and ground state.", "r²SCAN puts Eu's filled 4f levels too high, which narrows the gap of a compound of divalent Eu or closes it, and its volume can be 5% too small. It also binds trivalent Eu too weakly, by about 0.6 eV for each Eu atom beyond its usual error, in our test against measurement.", "A partly filled 5f shell has several states in r²SCAN, and a calculation can end in one that is up to 0.1 eV per atom above the lowest, with another gap and another ranking of the magnetic orders.", "The ground state's moments on neptunium are the spins alone, without the orbital moments that spin–orbit coupling brings. The real moments on neptunium, and their order, may be quite different, or they may vanish.", "r²SCAN puts the filled 5f levels of neptunium too high and the empty ones too low, so the real gap may be much wider than r²SCAN's, as it was by 1.5 to 2 eV in our tests of three dioxides.", "r²SCAN can choose the wrong magnetic order, or give one to a crystal that really has none."], "caution": "The crystal's structure or ground state is in some doubt; see the notes after the results.", "structure": {"cell": {"a": 10.058, "c": 9.621}, "sites": [["Eu", "18f", 0.0437, 0.2544, 0.6475], ["Np", "3a", 0, 0, 0], ["O", "18f", 0.0319, 0.2242, 0.4003], ["O", "18f", 0.0421, 0.1945, 0.8906]], "relaxed_in": "r²SCAN", "starting_structure": "a guess, made by putting other elements into another crystal's structure, and relaxing or resizing it with learned potentials"}, "values": {"sites": {"Eu": {"isomer_shift_mm_per_s": 1.0, "quadrupole_coupling_mm_per_s": null}}}, "ground_state": {"method": "r²SCAN", "program": "dft", "energy_above_hull_meV_per_atom": 0, "magnetic_order": "ferromagnetic", "kind_of_order_is_decided_in_this_method": false}, "notes_on_the_results": {"notes": ["At Eu the calculation gives a quadrupole coupling eQVzz of −12.91 mm/s, from Vzz = −10.3 at 32° to its shortest bond (to O) and η = 0.64, with Vzz in 10²¹ V/m².", "No quadrupole coupling is given as a value, since the f shell isn't half full, and this calculation can't be relied on for which of its orbitals are filled.", "No hyperfine field is given, since in our tests at Eu and Gd its contact part was 3 to 8 times the whole measured field.", "The remaining notes are on the crystal's structure and ground state.", "Its Eu has a moment of about 6 μB, which marks it as trivalent, or nearly so. The real trivalent ion has no moment in its ground state, since its orbital moment, which is left out here, cancels its spin. r²SCAN also puts its one empty majority-spin 4f level at or just above the Fermi level, which closes any real gap or makes it far too narrow.", "The magnetic order is undecided, since the lowest states are too close to rank with confidence."]}, "run_times": {"this_property": ["r²SCAN single point with electric field gradients (19 atoms, 160 k-points, spin-polarised): 58 s on 16 vCPUs (AMD EPYC)."]}}